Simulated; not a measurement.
{"material": "amorphous In₅₆Zn₂₈Al₁₆ oxide", "family": "amorphous oxide semiconductors", "design": {"base": "In", "second": "Al", "second_percent": 16, "third": "Zn", "third_percent": 28, "fourth": null, "fourth_percent": 0}, "nominal_atomic_percent": {"Al": 6.78, "In": 23.73, "O": 57.63, "Zn": 11.86}, "method": "One cell of this glass, which learned potentials quenched from the melt and DFT then relaxed. One cell's values scatter about the glass's. Springs kept the hot anions from pairing. So fast a quench leaves more disorder than a real glass has, and the composition may really crystallise or unmix. VASP then calculated the cells in r²SCAN+rVV10 at one k-point, without spin. A cell counts as relaxed if no force is over 0.15 eV/Å. A learned potential proposes how the ions follow a strain or a field, and directions in which it slides are pinned. That can leave one cell's modulus a fifth too high. The moduli are Voigt's averages, an upper bound. Neighbours are counted within 1.32 times the cation's usual distance to its three nearest anions, and their means are over the cations. The mean bond length averages each kind of bond's median. The formation energy is from the elements' crystals and molecules, whose runs had their own cutoff and k-meshes, with no correction. The electrons' responses are plain r²SCAN's. ε∞ is from our DFT code, by perturbation theory on a 3×3×3 mesh, with the cells as VASP had relaxed them. The ions' part of κ is VASP's, with Born charges from a finite field at one k-point. The spectrum is VASP's, of independent electrons on a 3×3×3 mesh, with the empty bands raised by HSE06's shift. Tauc's line is fitted where α is 30,000 to 200,000 per cm, and no gap is given where it ends well below the cells' lowest transitions. The index is at 633 nm, from our DFT code's ε∞, with that spectrum's dispersion.", "check_against_measurements": {"summary": "Against measurements on dense films and bulk glasses of oxides and oxynitrides, this method's mean error, and its root-mean-square error in a change, were: density 1% low and 5% (45 cases); Young's modulus 18% low and 21% (29 cases); index 1% high and 3% (34 cases); dielectric constant κ 3% low and 37% (76 cases); Tauc gap 13% low and 23% (31 cases, and 1 with no value). Over amorphous materials of all sorts, they were 1% high and 2% for 50 bond lengths, and 1% high and 13% for 53 coordination numbers. No formation energy or thermal conductivity was compared. Those cases had ε∞ from VASP's finite field at one k-point, so the index and κ with our DFT code's ε∞ haven't been compared with measurements.", "properties": {"density": {"bar": "met", "least_change_taken_as_resolved": "12%"}, "Young's modulus": {"bar": "missed, with an error in a change of 21% (23% among films), against a bar of 11% and 64% for predicting no change", "least_change_taken_as_resolved": "26%"}, "refractive index": {"bar": "missed, with an error in a change of 4.1% among films, against a bar of 3.5% and 19% for predicting no change", "least_change_taken_as_resolved": "7%"}, "dielectric constant κ": {"bar": "missed, with an error in a change of 37% (45% among films), against a bar of 15% and 90% for predicting no change", "least_change_taken_as_resolved": "57%"}, "mean bond length": {"bar": "missed, with an error in a change of 2.7% among films, against a bar of 2% and 22% for predicting no change", "least_change_taken_as_resolved": "4%"}, "mean coordination number": {"bar": "missed, with an error in a change of 13% (15% among films), against a bar of 10% and 69% for predicting no change", "least_change_taken_as_resolved": "17%"}}}, "atoms_in_the_cell": {"Al": 6, "In": 24, "O": 57, "Zn": 12}, "density_g_per_cm3": 6.24, "youngs_modulus_gpa": 111.865, "mean_coordination": 5.214, "mean_bond_length_angstrom": 2.081, "formation_energy_ev_per_atom": -1.954, "static_dielectric_constant": 17.774, "refractive_index": 2.107, "bulk_modulus_gpa": 120.461, "shear_modulus_gpa": 41.578, "electronic_dielectric_constant": 4.218, "hse06_gap_between_levels_at_gamma_ev": 2.471, "failures": [], "structure_from_the_learned_potential": {"cubic_cell_side_angstrom": 10.729, "positions_angstrom": {"Al": [[5.076, 1.486, 4.918], [6.603, 0.713, 2.401], [7.325, 3.517, 4.041], [4.622, 9.712, 0.1], [7.221, 3.208, 0.735], [8.911, 9.229, 6.325]], "In": [[7.393, 0.152, 9.897], [9.591, 0.966, 4.182], [4.428, 4.844, 9.352], [6.33, 6.257, 1.716], [3.527, 7.292, 6.118], [3.98, 9.229, 3.1], [6.124, 6.235, 5.018], [9.416, 5.979, 0.325], [2.149, 1.741, 8.601], [3.64, 7.003, 0.727], [10.295, 0.966, 0.312], [1.856, 3.998, 0.674], [10.683, 3.509, 6.056], [3.503, 3.976, 6.35], [3.967, 4.251, 3.213], [9.871, 8.629, 9.473], [1.457, 9.179, 1.049], [4.333, 1.825, 0.291], [9.117, 6.44, 4.067], [2.159, 9.232, 8.62], [8.277, 5.789, 7.387], [2.007, 1.217, 2.797], [1.242, 5.678, 8.693], [10.717, 3.796, 3.02]], "O": [[0.231, 10.628, 2.172], [5.45, 6.448, 10.18], [9.138, 7.489, 6.093], [4.513, 0.777, 6.388], [4.985, 3.752, 7.711], [6.736, 1.048, 8.183], [8.086, 3.991, 8.38], [1.659, 7.52, 5.178], [6.393, 6.735, 7.087], [7.423, 9.972, 5.819], [0.111, 5.166, 4.752], [10.321, 8.06, 3.348], [1.577, 0.158, 7.372], [10.542, 7.776, 0.534], [5.81, 3.174, 10.373], [3.838, 2.712, 4.632], [9.133, 9.867, 7.977], [8.453, 7.008, 9.313], [1.893, 4.837, 2.633], [4.474, 5.375, 1.598], [4.972, 8.145, 4.645], [3.055, 5.787, 7.6], [4.056, 5.525, 5.03], [6.63, 2.279, 5.12], [5.876, 0.321, 0.779], [0.038, 1.812, 9.092], [7.934, 4.999, 5.236], [3.226, 10.533, 1.469], [6.741, 2.458, 2.281], [5.888, 9.364, 9.446], [0.707, 2.136, 4.24], [5.372, 0.244, 3.62], [3.182, 8.659, 10.321], [10.399, 5.215, 7.365], [3.327, 2.633, 1.895], [7.675, 4.905, 0.853], [0.785, 10.119, 10.031], [0.605, 2.46, 1.397], [3.834, 0.406, 9.501], [2.582, 5.652, 10.297], [6.14, 4.73, 3.463], [8.039, 10.537, 2.983], [9.421, 1.849, 6.305], [5.143, 8.451, 1.44], [7.276, 7.349, 3.363], [2.433, 7.834, 2.327], [8.93, 2.893, 3.641], [3.011, 3.104, 9.868], [3.659, 9.038, 7.204], [2.417, 10.286, 4.168], [10.183, 10.098, 5.42], [8.421, 2.098, 10.698], [9.886, 5.556, 2.304], [8.896, 9.991, 0.225], [0.051, 4.631, 10.173], [1.747, 3.2, 7.113], [0.732, 7.712, 8.227]], "Zn": [[6.412, 7.54, 8.917], [0.281, 6.817, 6.303], [6.524, 2.944, 8.428], [2.914, 10.551, 5.992], [7.547, 1.142, 6.427], [5.084, 10.501, 7.936], [1.215, 6.578, 3.305], [10.384, 0.593, 7.474], [0.809, 9.151, 4.428], [6.728, 9.185, 4.235], [9.568, 3.307, 9.273], [9.375, 9.227, 2.081]]}}, "structure_relaxed_by_dft": {"cubic_cell_side_angstrom": 10.708, "positions_angstrom": {"Al": [[5.053, 1.487, 4.908], [6.582, 0.71, 2.393], [7.317, 3.507, 4.015], [4.624, 9.681, 0.09], [7.195, 3.199, 0.723], [8.874, 9.21, 6.327]], "In": [[7.389, 0.141, 9.869], [9.596, 0.955, 4.15], [4.43, 4.825, 9.345], [6.33, 6.261, 1.685], [3.549, 7.277, 6.125], [3.979, 9.219, 3.103], [6.115, 6.223, 4.99], [9.396, 5.958, 0.32], [2.135, 1.733, 8.576], [3.626, 6.979, 0.738], [10.273, 0.966, 0.322], [1.846, 3.987, 0.664], [10.658, 3.515, 6.046], [3.491, 3.966, 6.328], [3.971, 4.241, 3.192], [9.857, 8.613, 9.466], [1.441, 9.16, 1.078], [4.311, 1.804, 0.287], [9.106, 6.432, 4.054], [2.17, 9.228, 8.623], [8.258, 5.773, 7.362], [2.015, 1.232, 2.813], [1.242, 5.666, 8.679], [10.7, 3.8, 3.016]], "O": [[0.208, 10.618, 2.215], [5.436, 6.446, 10.154], [9.11, 7.473, 6.091], [4.483, 0.81, 6.39], [4.987, 3.768, 7.676], [6.726, 1.035, 8.161], [8.061, 3.981, 8.35], [1.68, 7.529, 5.192], [6.364, 6.717, 7.061], [7.388, 9.955, 5.817], [0.13, 5.181, 4.743], [10.312, 8.035, 3.343], [1.563, 0.144, 7.36], [10.54, 7.744, 0.537], [5.783, 3.156, 10.342], [3.807, 2.701, 4.603], [9.094, 9.85, 7.979], [8.442, 6.99, 9.288], [1.894, 4.835, 2.619], [4.48, 5.341, 1.567], [4.971, 8.129, 4.638], [3.044, 5.773, 7.574], [4.043, 5.515, 5.001], [6.606, 2.281, 5.098], [5.863, 0.311, 0.774], [0.031, 1.799, 9.077], [7.933, 4.981, 5.217], [3.21, 10.524, 1.474], [6.715, 2.458, 2.275], [5.887, 9.339, 9.426], [0.718, 2.148, 4.251], [5.351, 0.243, 3.614], [3.173, 8.634, 10.32], [10.375, 5.211, 7.358], [3.321, 2.631, 1.884], [7.64, 4.896, 0.801], [0.784, 10.106, 10.035], [0.604, 2.453, 1.404], [3.818, 0.378, 9.48], [2.579, 5.639, 10.275], [6.142, 4.731, 3.44], [8.013, 10.518, 2.985], [9.4, 1.852, 6.277], [5.144, 8.43, 1.443], [7.279, 7.354, 3.332], [2.445, 7.824, 2.346], [8.917, 2.873, 3.614], [3.003, 3.09, 9.839], [3.673, 9.028, 7.202], [2.415, 10.275, 4.164], [10.145, 10.075, 5.419], [8.397, 2.081, 10.677], [9.807, 5.515, 2.293], [8.874, 9.955, 0.241], [0.053, 4.612, 10.154], [1.738, 3.196, 7.102], [0.739, 7.707, 8.221]], "Zn": [[6.41, 7.523, 8.89], [0.289, 6.835, 6.314], [6.502, 2.926, 8.399], [2.902, 10.525, 5.988], [7.539, 1.154, 6.407], [5.089, 10.468, 7.901], [1.265, 6.561, 3.36], [10.354, 0.591, 7.442], [0.805, 9.141, 4.42], [6.728, 9.168, 4.216], [9.543, 3.296, 9.246], [9.326, 9.185, 2.087]]}}, "run_times": ["r²SCAN response to a field in our DFT code, 4 runs (97 to 99 atoms): 25 to 29 s each on one H100."]}